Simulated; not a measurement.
{"step": "H2O* + I* → HI* + OH*", "face": "Ti₅Si₃(0001)", "about": "Part of a network of reactions for the thermal atomic layer deposition of Ti5Si3 on itself. The slab was cut from the crystal at rev-vdW-DF2's lattice (a = 7.444, c = 5.105 Å), and is 7.7 Å thick, with its lowest 53% of atoms held and Si and Ti outermost. In rev-vdW-DF2 it had the lowest surface energy of 13 endings of 3 low-index faces that aren't polar, each in its smallest cell, at chemical potentials midway between those of the film's equilibria with its two neighbouring solids. It's a magnet in rev-vdW-DF2, with up to 0.3 μB on an atom, and the learned potentials that proposed its structures take no spin. In rev-vdW-DF2's tests of this slab with Cl, CO and an adatom, a finer k-mesh than the energies' moved an energy of adsorption by up to 0.005 eV (0.2%), and more held layers by 0.08 eV (3.8%), where the percentages are of those energies' mean size. The moments lie in the slab's held underside, and the calculated crystal has none. They vary by a few μB a cell with the method and the k-mesh, at little cost in energy. r²SCAN+rVV10 would make the clean slab a stronger magnet, and 10 meV an atom lower than without spin, but that state isn't used.", "method": "Plane-wave PAW DFT in our DFT code. rev-vdW-DF2 made the structures and vibrations, from starts that learned potentials proposed, and r²SCAN+rVV10, optB88-vdW and RPBE are single points on those structures. optB88-vdW is close kin to rev-vdW-DF2, so their agreement shows little, and RPBE has no dispersion, so it binds large fragments too weakly. A star marks what is adsorbed. Each fragment is alone in its cell on a clean face, where a film that grows is crowded and rough. Energies are electronic, with no zero-point energy unless they say so. The slab is Ti54Si36, with its lowest 48 atoms held, in a cell of 1.44 nm² by 25 Å, with a dipole correction. Its k-mesh is 2×2 shifted for structures and 3×3 shifted for energies, which are extrapolated from a Gaussian smearing of 0.2 eV. Each energy had a search for lower electronic states. rev-vdW-DF2's also tested for a magnet, and the other methods have spin only where it found one. Wavenumbers are with the slab held still, so by the reduced mass the stretch of a bond to one of its atoms is too low, by up to about half where that atom is much the lighter. Reactants and products are each at their lowest found, and apart, from runs that aren't among those timed here. Atoms count as bonded within 1.22 times the sum of their covalent radii plus 0.1 Å, and hollows of different stacking aren't told apart.", "search": "The learned potential PET-MAD began 18 scans and 40 guesses with the bonds half made, and refined the lowest, which it also tried at 24 other places. Another learned potential climbed from 32 copies of the lowest tops. DFT tried 1 of the lowest paths, and a lower one may exist. Moves between sites and conformers are taken to be faster than the step. One calculator jumped between all these structures, which is the likely cause of any warning on its trajectory's energy.", "known_errors": ["Against 15 barriers of small molecules on Ru, Rh, Ir and NiAl, derived from measurements (three are those of functionals that match molecular beams, one of them RPBE), the mean absolute error was 0.41 eV (46% of the mean size) in rev-vdW-DF2, 0.50 (55%) in r²SCAN+rVV10, 0.35 (39%) in optB88-vdW and 0.16 (18%) in RPBE. On average rev-vdW-DF2 put the 7 from the gas 0.56 eV (77%) too low, the 5 splittings on the surface 0.29 eV (31%) too low and the 3 recombinations 0.28 eV (22%) too high. In rev-vdW-DF2, 29 differences between them of over 0.2 eV (0.87 on average) were 58% off, and 86% had the right sign. So rev-vdW-DF2 missed our pass mark (0.2 eV and 25%, with differences under 50% off and 85% right in sign). RPBE met it. Trends between faces are barely tested. No measured case had a halogen, a precursor or a large ligand, or was on Mo or a silicide.", "A random 162 steps were searched again on PET-MAD alone, about three times as hard and from another seed. In rev-vdW-DF2 its top was over 0.1 eV lower (about 14% of a typical barrier) in 24, and that much higher in 11. Only 10 of the lower ones were converged saddles that lead to the products, and those were at most 0.5 eV lower.", "As a test of the program alone, VASP made r²SCAN+rVV10 single points on the same structures for 1099 steps of smaller fragments without spin. Its barriers differed from our DFT code's by a mean 0.004 eV (0.6% of their mean size), and by at most 0.03."], "outcome": "On the lowest proposed path DFT couldn't converge this step's saddle, so the barrier is only an estimate, which may be too high or too low. The top is no stationary point: DFT relaxed it with its reacting coordinates held where PET-MAD's path was highest, and with springs on any other bond within the adsorbate that was about to part. ", "reaction_energy_eV": {"rev-vdW-DF2": 0.62, "r²SCAN+rVV10": 0.76, "optB88-vdW": 0.62, "RPBE": 0.88, "range": "0.26 eV, 36% of their mean size (0.14 eV without RPBE)", "signs": "agree"}, "in_rev-vdW-DF2": {"apart": {"H2O*": "O to 1 Ti", "I*": "I to 3 Ti", "HI*": "I to 2 Ti", "OH*": "O to 3 Ti"}, "at_the_top": {"bonds_to_the_slab_Å": {"O1–Ti(s)": [2.13, 2.14, 2.35], "I4–Ti(s)": [3.1]}, "own_bonds_Å": {"O1–H2": 0.98, "H3–I4": 1.66}, "bader_charge_e": -0.72, "bader_charges_e": {"O1": -1.27, "H2": 0.57, "H3": 0.03, "I4": -0.06}, "work_function_eV": {"clean": 4.54, "with_it": 4.2}, "d_band_centre_of_the_bonded_atoms_when_clean_eV": 0.95, "moment_of_the_cell_μB": {"clean": 2.07, "with_it": 3.23}, "largest_move_of_a_slab_atom_Å": 0.21, "wavenumbers_cm-1": "216i 12i 19 36 221 312 322 351 495 685 1877 3571"}}, "doubts": ["Some of these results are doubtful; see the notes after them."], "notes_on_the_results": {"doubts": ["H2O* has no spin in r²SCAN+rVV10, which would make the slab a stronger magnet. Its energy includes rev-vdW-DF2's change with spin less the clean slab's, of -0.01 eV.", "H2O* had the program's warning on its electronic state: unconfirmed state.", "I* has no spin in r²SCAN+rVV10, which would make the slab a stronger magnet. Its energy includes rev-vdW-DF2's change with spin less the clean slab's, of -0.03 eV.", "I* had the program's warning on its electronic state: unconfirmed state.", "HI* has no spin in r²SCAN+rVV10, which would make the slab a stronger magnet. Its energy includes rev-vdW-DF2's change with spin less the clean slab's, of -0.01 eV.", "HI* had the program's warning on its electronic state: unconfirmed state.", "OH* has no spin in r²SCAN+rVV10, which would make the slab a stronger magnet. Its energy includes rev-vdW-DF2's change with spin less the clean slab's, of -0.04 eV.", "OH* had the program's warning on its electronic state: unconfirmed state.", "The top has no spin in r²SCAN+rVV10, which would make the slab a stronger magnet. Its energy includes rev-vdW-DF2's change with spin less the clean slab's, of -0.03 eV.", "The top had the program's warning on its electronic state: unconfirmed state."]}, "run_times": ["a search for a fragment's poses with the learned potential PET-MAD (93 atoms): 292 s on 16 vCPUs (AMD EPYC).", "a search for a step's saddles with the learned potential PET-MAD (94 atoms): 1,551 s on 16 vCPUs (Intel Xeon).", "rev-vdW-DF2 search for a saddle and its ends in our DFT code, with the learned potential PET-MAD choosing the steps (94 atoms): 14,329 s on 16 vCPUs (Intel Xeon).", "rev-vdW-DF2 relaxation of a slab in our DFT code (90 atoms): 360 s on 16 vCPUs (AMD EPYC).", "rev-vdW-DF2 single point on a slab in our DFT code, with a search for lower electronic states, 5 runs (90 to 94 atoms): 38 to 9,352 s each on 16 vCPUs (AMD EPYC, Intel Xeon).", "r²SCAN+rVV10 single point on a slab in our DFT code, with a search for lower electronic states, 2 runs (90 to 94 atoms): 315 to 334 s each on 16 vCPUs (Intel Xeon).", "optB88-vdW single point on a slab in our DFT code, with a search for lower electronic states, 2 runs (90 to 94 atoms): 889 to 1,003 s each on 16 vCPUs (AMD EPYC).", "RPBE single point on a slab in our DFT code, with a search for lower electronic states, 2 runs (90 to 94 atoms): 943 to 1,175 s each on 16 vCPUs (AMD EPYC).", "searches for saddles and their ends with a learned potential, and not DFT (94 atoms): 39 s on one shared H100.", "rev-vdW-DF2 force constants of an adsorbate by finite differences in our DFT code (94 atoms): 978 s on 16 vCPUs (AMD EPYC)."]}